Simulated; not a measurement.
{"formula": "Zn2TeSe", "space_group": "P-4m2", "property": "electronic permittivity and Born charges", "method": {"name": "HSE06 perturbation theory, with the ions held, on the structure from r²SCAN+rVV10", "program": "dft", "known_error": "In our tests of HSE06 on 19 crystals without moments, the electronic permittivity was typically 2% from the measured one, and at worst 35% too low."}, "notes": ["Those differ slightly, which adds to the error of any difference between the runs, and can by itself fail a check.", "The indices and the reflectance, at normal incidence, hold well below the gap and above the vibrations, and the polarisability is by Clausius and Mossotti's relation. A single permittivity is a mean over directions, and the single index and the reflectance follow from the mean electronic permittivity. The principal indices are listed lowest first, and the birefringence is their spread.", "Tensors have x along a and y in the plane of a and b, and a Born tensor is that of the atom at its site's listed position, with a row for each direction of the field.", "The structure's stability wasn't tested in HSE06.", "The values leave out spin–orbit coupling.", "The remaining notes are on the crystal's structure and ground state.", "The gap in r²SCAN+rVV10 is typically 20 to 30% too narrow, by our tests.", "With spin–orbit coupling a gap in r²SCAN+rVV10 is usually too narrow, so it needn't be nearer the real one than the gap without."], "caution": "Some of these results are doubtful; see the notes after them.", "values": {"electronic_permittivity": 6.73, "refractive_index": 2.59, "principal_refractive_indices": [2.592, 2.594, 2.594], "birefringence": 0.002, "reflectance_below_the_gap": 0.197, "electronic_polarisability_Å3_per_formula_unit": 15.8, "electronic_permittivity_tensor": [[6.73, 0, 0], [0, 6.73, 0], [0, 0, 6.72]], "born_charges_e": [{"site": "Zn", "mean": 2.04, "tensor": [[2.1, 0, 0], [0, 1.98, 0], [0, 0, 2.03]]}, {"site": "Te", "mean": -1.83, "tensor": [[-1.76, 0, 0], [0, -1.76, 0], [0, 0, -1.99]]}, {"site": "Se", "mean": -2.24, "tensor": [[-2.32, 0, 0], [0, -2.32, 0], [0, 0, -2.07]]}]}, "structure": {"cell": {"a": 4.152, "c": 5.847}, "sites": [["Zn", "2g", 0, 0.5, 0.2686], ["Te", "1a", 0, 0, 0], ["Se", "1c", 0.5, 0.5, 0.5]], "relaxed_in": "r²SCAN+rVV10", "starting_structure": "an ordered model of a disordered alloy, made by putting other elements into a structure from the Materials Project or the Crystallography Open Database and relaxing it with the learned potential PET-OMat"}, "ground_state": {"method": "r²SCAN+rVV10", "program": "dft", "energy_above_hull_meV_per_atom": 25, "magnetic_order": "none"}, "notes_on_the_results": {"notes": ["The field's k-mesh was a little too coarse. So HSE06's response is corrected by two thirds of the change that r²SCAN shows from that mesh to a converged one, since HSE06's electronic permittivity changed by about that share in our tests. Uncorrected, the mean electronic permittivity is 6.50.", "Where the gap without exact exchange is narrow or closed, as it is here, HSE06's electronic permittivity can be far off.", "The remaining notes are on the crystal's structure and ground state.", "Another structure of this formula, one from Alexandria in space group I-42d, lies 11 meV per atom below the crystal."]}, "run_times": {"this_property": ["HSE06 single point (4 atoms, 72 k-points): 9 s on 16 vCPUs (AMD EPYC).", "HSE06 DFPT permittivity and Born charges with their ground state (4 atoms, 72 k-points): 2.4 min on 16 vCPUs (AMD EPYC).", "r²SCAN DFPT permittivity and Born charges with their ground state (4 atoms, 72 k-points): 27 s on 4 vCPUs (AMD EPYC).", "r²SCAN DFPT permittivity and Born charges with their ground state (4 atoms, 216 k-points, 1,000-point k-mesh for the density and further k-points of its own for the field's response): 64 s on 4 vCPUs (AMD EPYC).", "Together these used 46 vCPU-minutes."]}}